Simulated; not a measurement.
{"material": "amorphous SiO₂/largely crystalline HfO₂ with an oxide layer of 50% Ba and 50% Po", "family": "dipole layers between amorphous silica and largely crystalline hafnia", "design": {"dopant": "Ba", "codopant": "Po", "share": 50}, "added_cations_1e14_per_cm2": {"Ba": 3.63, "Po": 3.63}, "method": "Learned potentials made this structure. NEP89 quenched the two films, and PET-MAD relaxed them, and then, with every mass set to 25 u, melted the middle of the stack at 5000 K, held it at 3200 K for 4.5 ps, cooled it to 1400 K in 9 ps and then to 100 K, and relaxed it. r²SCAN at 500 eV (PAW, Γ point, dipole correction) then relaxed it for up to 12 steps, towards 0.12 eV/Å. Atoms tagged 0 stayed where the potentials put them, and those tagged 2 moved as one body. The undoped stacks' and crystalline oxides' values were calculated beforehand in the DFT code, with the same PAW files. A threshold shift is the vacuum step of a blank, which is the same stack with a layer of HfO₂, less this stack's.", "check_against_measurements": "This method missed its check: for six elements, differences between mean shifts were 0.32 V off, where 0.25 was allowed and predicting no change gives 0.44. That supports a large change's direction, and not its size. The other quantities are unchecked. No measured shift was compared for Ba. No measured shift was compared for Po.", "limits": "There is no silicon channel, gate metal or fixed charge, and the layer was put at the interface by hand. The potentials have no explicit long-range electrostatics. PET-MAD's energies favour large dipoles more than r²SCAN's do, so it probably exaggerates differences between layers. The slab's free faces can set its gap. The melt's height is fixed by an assumed volume for each oxide, which the added thickness mostly repeats.", "note": "This is one small glass. Its step scatters from glass to glass by 0.6 to 1.2 V, depending on the layer, so only the mean of many is a prediction. A state's shares are as the DFT code divides it among the atoms, and another division would give other shares.", "zero_of_the_shifts": "The blank only adds HfO₂ to HfO₂, which should shift nothing, yet its vacuum step lies 0.26 ± 0.05 V from that of the stack with no layer, for an unknown cause. So the zero of these shifts is unsure by about that much, and those from the blank were mostly more negative than the measured ones.", "threshold_shift_of_all_cells_V": {"mean": -1.152, "standard_error": 0.073, "cells": 127, "mean_from_the_stack_with_no_layer": -0.888}, "r2SCAN": {"vacuum_step_hafnia_less_silica_eV": 0.411, "slab_gap_eV": 2.001, "highest_filled_state_shares": {"Si": 0.0, "O": 0.96, "Hf": 0.04, "Po": 0.0, "Ba": 0.0}, "lowest_empty_state_shares": {"Si": 0.05, "O": 0.43, "Hf": 0.0, "Po": 0.52, "Ba": 0.0}, "threshold_shift_V": -2.244, "largest_force_left_eV_per_angstrom": 0.696, "dopants": {"Ba": {"effective_coordination_number": 6.17, "oxygen_bond_angstrom": 2.717, "share_of_its_oxygens_on_Si": 0.6, "share_of_its_oxygens_on_Hf": 0.72}, "Po": {"effective_coordination_number": 3.63, "oxygen_bond_angstrom": 2.097, "share_of_its_oxygens_on_Si": 0.88, "share_of_its_oxygens_on_Hf": 0.12}}, "Si_O_Si_bridges": 35, "oxygens_on_one_Si": 26, "O_O_bonds": 0}, "structure_from_the_learned_potentials": {"cell_angstrom": [10.5, 10.5, 30.0], "elements": "Si O O O O Si O Si O O O O O O O O Si O O O O Si Si O Si Si Si Si O O O O O O O O O Si O O O Si Si O O O Si O Si Si Si Si O O Si O O O O O O O Si Si O O Si Si O Si O O Hf O O O Hf O O Hf O Hf Hf Hf O O O Hf Hf Hf O O O O O O O O O O O Hf O Hf Hf O O O Hf Hf O Hf O Hf O O O O O Hf Hf O O O O O Hf O O O O Hf Hf O Hf O O O O O O O Hf Hf O Po O O Po O Po O Ba O O Ba O Ba Ba O O Po O O", "tags": "11111001100110100000000001110111011111111100100110011011011010110000000121211111112121121212121212212222112111111121222221222111221221112222122211111111111111111111", "positions_angstrom": [[0.298, 6.39, 14.63], [6.288, 1.932, 11.944], [6.45, 7.022, 11.489], [2.204, 5.736, 12.398], [3.001, 7.944, 11.026], [8.188, 0.898, 6.951], [1.486, 5.811, 5.302], [2.601, 0.478, 16.215], [10.305, 5.186, 13.592], [5.612, 6.841, 7.298], [10.018, 4.666, 8.561], [7.375, 0.365, 14.042], [7.854, 4.598, 13.022], [2.063, 1.444, 7.922], [8.517, 8.823, 10.672], [3.98, 1.221, 5.973], [5.26, 0.381, 6.544], [0.76, 6.857, 7.617], [5.217, 0.581, 8.145], [10.128, 4.132, 6.055], [8.543, 2.496, 7.277], [6.962, 6.324, 8.097], [1.515, 7.2, 6.211], [6.756, 0.891, 6.139], [4.861, 9.972, 9.253], [2.456, 5.033, 10.962], [0.479, 2.705, 11.023], [4.731, 5.729, 15.346], [9.312, 0.175, 5.976], [0.899, 7.686, 13.819], [5.554, 9.817, 12.959], [7.74, 3.115, 16.568], [3.102, 7.544, 6.425], [4.029, 5.079, 10.556], [1.982, 0.523, 14.661], [3.903, 10.47, 10.438], [6.245, 9.458, 9.871], [2.657, 9.542, 10.92], [1.42, 10.105, 10.038], [0.146, 1.821, 9.647], [6.564, 5.374, 9.386], [6.757, 9.301, 13.957], [1.259, 4.335, 6.015], [4.125, 8.691, 8.56], [1.568, 5.807, 9.86], [7.865, 5.227, 7.231], [2.407, 1.551, 6.292], [7.92, 8.405, 13.144], [9.301, 4.988, 12.334], [0.943, 5.465, 8.438], [9.067, 4.085, 7.31], [7.698, 9.158, 9.264], [6.438, 8.585, 15.323], [0.387, 9.993, 7.841], [7.942, 7.636, 11.699], [0.648, 1.672, 12.231], [1.448, 0.438, 5.596], [6.803, 9.903, 17.634], [1.437, 1.442, 19.329], [7.754, 7.709, 8.53], [9.831, 3.84, 11.328], [8.077, 10.421, 8.296], [6.011, 0.986, 13.155], [1.78, 3.024, 19.582], [0.643, 8.482, 5.658], [5.111, 9.277, 6.219], [0.287, 9.986, 6.218], [4.492, 8.036, 7.103], [2.027, 2.975, 5.558], [0.948, 0.635, 8.842], [1.867, 4.512, 7.518], [2.299, 9.808, 12.473], [8.526, 9.798, 23.16], [6.422, 1.514, 19.659], [4.645, 9.791, 24.646], [0.601, 6.258, 20.344], [2.171, 9.918, 19.133], [8.801, 10.023, 20.992], [0.771, 9.851, 20.671], [9.317, 3.004, 17.852], [6.302, 5.309, 15.702], [7.229, 6.176, 19.457], [0.691, 1.037, 24.257], [4.743, 7.979, 20.43], [7.411, 1.049, 22.876], [10.395, 3.409, 16.206], [8.674, 4.664, 18.854], [5.942, 1.044, 24.27], [9.99, 4.619, 20.567], [3.283, 6.282, 23.166], [5.891, 7.473, 18.627], [1.836, 9.784, 24.684], [3.922, 2.726, 21.1], [4.645, 6.286, 24.647], [3.454, 6.31, 20.862], [1.838, 6.282, 24.684], [3.454, 9.702, 21.024], [7.09, 6.298, 24.698], [1.84, 2.783, 24.683], [8.647, 6.192, 21.044], [4.695, 4.542, 22.682], [0.693, 8.035, 24.261], [4.691, 1.039, 22.685], [0.692, 4.534, 24.26], [7.466, 10.353, 19.438], [3.631, 8.487, 18.686], [4.648, 2.794, 24.639], [8.944, 2.772, 21.035], [4.754, 0.885, 20.567], [5.218, 8.728, 17.046], [5.994, 9.602, 20.569], [10.249, 1.159, 20.644], [2.696, 2.078, 16.575], [1.908, 3.724, 15.714], [9.938, 1.049, 22.673], [3.815, 0.718, 18.886], [9.942, 8.043, 22.677], [4.695, 8.034, 22.688], [9.895, 9.798, 24.631], [5.942, 4.544, 24.272], [8.528, 6.298, 23.165], [4.802, 1.567, 14.151], [7.413, 8.046, 22.88], [7.091, 2.795, 24.692], [7.088, 9.796, 24.689], [0.734, 8.357, 18.709], [4.562, 4.627, 20.541], [0.535, 3.797, 18.765], [2.164, 1.034, 22.869], [9.897, 6.292, 24.639], [1.515, 10.226, 17.129], [8.526, 2.799, 23.161], [3.281, 9.785, 23.167], [5.969, 6.353, 20.96], [10.13, 8.044, 20.4], [2.201, 3.256, 13.895], [9.94, 4.546, 22.676], [2.169, 8.033, 22.876], [7.413, 4.551, 22.881], [2.165, 4.534, 22.87], [9.464, 6.777, 15.474], [9.899, 2.794, 24.633], [5.944, 8.042, 24.274], [3.281, 2.786, 23.162], [3.817, 4.532, 15.98], [5.929, 5.008, 11.315], [1.038, 3.095, 21.042], [4.025, 10.195, 16.295], [2.905, 1.523, 13.106], [4.619, 5.918, 13.702], [3.004, 7.48, 13.107], [9.052, 6.443, 11.619], [5.213, 2.485, 17.337], [9.193, 1.142, 18.751], [1.923, 3.488, 10.907], [2.209, 6.338, 18.178], [5.893, 4.593, 19.102], [10.174, 10.019, 12.877], [9.474, 8.993, 16.931], [4.322, 7.088, 16.124], [8.515, 8.038, 19.149], [8.179, 4.68, 15.269], [3.046, 3.932, 19.129], [1.442, 5.756, 15.564]]}, "structure_after_r2SCAN": {"cell_angstrom": [10.5, 10.5, 30.0], "elements": "Si O O O O Si O Si O O O O O O O O Si O O O O Si Si O Si Si Si Si O O O O O O O O O Si O O O Si Si O O O Si O Si Si Si Si O O Si O O O O O O O Si Si O O Si Si O Si O O Hf O O O Hf O O Hf O Hf Hf Hf O O O Hf Hf Hf O O O O O O O O O O O Hf O Hf Hf O O O Hf Hf O Hf O Hf O O O O O Hf Hf O O O O O Hf O O O O Hf Hf O Hf O O O O O O O Hf Hf O Po O O Po O Po O Ba O O Ba O Ba Ba O O Po O O", "tags": "11111001100110100000000001110111011111111100100110011011011010110000000121211111112121121212121212212222112111111121222221222111221221112222122211111111111111111111", "positions_angstrom": [[0.09, 6.506, 14.684], [6.219, 2.411, 11.737], [6.556, 7.022, 11.478], [2.019, 5.854, 12.386], [3.026, 8.079, 11.212], [8.188, 0.898, 6.951], [1.486, 5.811, 5.302], [2.859, 0.847, 16.299], [10.19, 5.296, 13.621], [5.612, 6.841, 7.298], [10.018, 4.666, 8.561], [7.441, 0.791, 13.731], [7.863, 4.706, 12.681], [2.063, 1.444, 7.922], [8.547, 8.917, 10.624], [3.98, 1.221, 5.973], [5.26, 0.381, 6.544], [0.76, 6.857, 7.617], [5.217, 0.581, 8.145], [10.128, 4.132, 6.055], [8.543, 2.496, 7.277], [6.962, 6.324, 8.097], [1.515, 7.2, 6.211], [6.756, 0.891, 6.139], [4.861, 9.972, 9.253], [2.466, 5.133, 10.989], [0.527, 2.834, 11.003], [4.768, 6.12, 15.422], [9.312, 0.175, 5.976], [0.447, 7.91, 13.956], [5.563, 10.251, 12.782], [7.839, 3.638, 16.902], [3.102, 7.544, 6.425], [4.04, 5.226, 10.755], [2.202, 0.751, 14.761], [3.915, 10.528, 10.419], [6.244, 9.453, 9.86], [2.671, 9.668, 11.016], [1.436, 10.128, 10.047], [0.193, 1.859, 9.669], [6.588, 5.345, 9.356], [6.762, 9.725, 13.796], [1.259, 4.335, 6.015], [4.125, 8.691, 8.56], [1.591, 5.852, 9.834], [7.865, 5.227, 7.231], [2.407, 1.551, 6.292], [7.856, 8.686, 13.052], [9.341, 5.164, 12.234], [0.943, 5.465, 8.438], [9.067, 4.085, 7.31], [7.697, 9.162, 9.248], [6.477, 9.121, 15.216], [0.387, 9.993, 7.841], [7.961, 7.764, 11.7], [0.606, 1.899, 12.292], [1.448, 0.438, 5.596], [7.184, 10.271, 17.594], [1.764, 1.88, 19.394], [7.754, 7.709, 8.53], [9.97, 4.067, 11.223], [8.077, 10.421, 8.296], [6.028, 1.401, 12.943], [2.108, 3.48, 19.547], [0.643, 8.482, 5.658], [5.111, 9.277, 6.219], [0.287, 9.986, 6.218], [4.492, 8.036, 7.103], [2.027, 2.975, 5.558], [0.948, 0.635, 8.842], [1.867, 4.512, 7.518], [2.264, 10.068, 12.512], [8.897, 10.285, 23.2], [6.769, 1.941, 19.614], [5.016, 10.278, 24.686], [0.994, 6.718, 20.377], [2.52, 10.364, 19.248], [9.142, 10.502, 21.008], [1.124, 10.286, 20.761], [9.533, 3.461, 18.019], [6.309, 5.486, 15.432], [7.582, 6.66, 19.518], [1.062, 1.524, 24.297], [5.105, 8.449, 20.492], [7.782, 1.536, 22.917], [10.382, 3.747, 16.179], [9.052, 5.198, 18.937], [6.314, 1.531, 24.31], [10.374, 5.114, 20.629], [3.654, 6.769, 23.206], [6.244, 7.928, 18.659], [2.207, 10.271, 24.724], [4.338, 3.204, 21.124], [5.016, 6.773, 24.688], [3.813, 6.791, 20.863], [2.208, 6.768, 24.725], [3.822, 10.172, 21.058], [7.461, 6.785, 24.738], [2.211, 3.27, 24.724], [9.041, 6.717, 21.086], [5.066, 5.028, 22.722], [1.064, 8.522, 24.301], [5.062, 1.526, 22.725], [1.063, 5.021, 24.3], [7.816, 10.77, 19.419], [3.99, 8.962, 18.729], [5.019, 3.28, 24.679], [9.327, 3.244, 20.983], [5.137, 1.35, 20.612], [5.519, 9.183, 17.105], [6.36, 10.063, 20.585], [10.576, 1.584, 20.69], [2.824, 2.46, 16.61], [1.935, 4.035, 15.827], [10.309, 1.536, 22.713], [4.141, 1.194, 18.949], [10.314, 8.53, 22.717], [5.066, 8.521, 22.728], [10.266, 10.285, 24.671], [6.313, 5.031, 24.312], [8.899, 6.784, 23.206], [4.879, 2.003, 13.972], [7.784, 8.533, 22.92], [7.462, 3.282, 24.732], [7.459, 10.282, 24.73], [1.077, 8.782, 18.791], [4.92, 5.106, 20.596], [0.911, 4.21, 18.621], [2.535, 1.521, 22.909], [10.268, 6.779, 24.679], [1.814, 10.59, 17.236], [8.897, 3.285, 23.202], [3.652, 10.272, 23.207], [6.344, 6.838, 21.025], [10.471, 8.484, 20.471], [2.221, 3.487, 14.01], [10.311, 5.033, 22.716], [2.54, 8.52, 22.916], [7.784, 5.038, 22.922], [2.536, 5.021, 22.911], [9.233, 6.534, 15.662], [10.27, 3.281, 24.673], [6.315, 8.528, 24.315], [3.652, 3.273, 23.202], [3.782, 4.99, 16.067], [6.04, 4.963, 11.292], [1.415, 3.657, 21.006], [4.324, 10.677, 16.368], [2.901, 1.789, 13.19], [4.399, 6.391, 13.807], [2.765, 7.534, 13.225], [9.195, 6.689, 11.661], [5.322, 3.012, 17.485], [9.526, 1.544, 18.764], [2.003, 3.555, 10.898], [2.581, 6.784, 18.234], [6.236, 5.079, 19.147], [10.136, 10.172, 12.701], [9.914, 9.354, 16.994], [4.6, 7.474, 16.284], [8.879, 8.52, 19.171], [8.179, 4.705, 15.24], [3.409, 4.365, 19.137], [1.415, 6.081, 15.498]]}, "run_times": ["melt and quench of 2 cells with the learned potential PET-MAD, 64 runs (164 atoms): 2,503 to 6,316 s each on 4 vCPUs (AMD EPYC, Intel Xeon).", "r²SCAN relaxation, 127 runs (164 atoms): 469 to 2,619 s each on 16 vCPUs (AMD EPYC, Intel Xeon).", "HSE06 single point, 4 runs (164 atoms): 750 to 1,124 s each on 16 vCPUs (AMD EPYC, Intel Xeon)."]}